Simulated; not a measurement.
{"formula": "Sc3Hf2N4", "space_group": "C2/m", "property": "relaxed structure and formation energy", "method": {"name": "r²SCAN", "program": "dft", "known_error": "On compounds other than oxides and halides in our tests, it missed measured formation enthalpies by 0.06 eV per atom and volumes by 1.6% on average. Its competing phases and elements may have used one too. Put on one zero, their energies agreed within 0.13 meV per atom in nine of ten, but about one magnetic run in fifty ended in another state."}, "notes": ["A learned potential took the relaxation's first steps, and DFT finished it. No distortion of lower symmetry was looked for, except any that an order of spins or orbitals brings, so the crystal may be unstable against one.", "The values with spin–orbit coupling rest on a further run, with no atom moved. All the others leave it out.", "The hull is built from a list of measured and predicted phases of these elements, in the same method. Most of those were relaxed by a learned potential and then loosely by DFT, which in a few left the potential's cell as it was.", "In our tests the cohesive energies of 22 transition metals missed by 0.4 eV per atom on average, and a compound carries its elements' errors in proportion.", "The states at the Fermi level are averaged over about 0.1 eV.", "A label such as Sc1 counts that element's sites, in the structure's order.", "The formation energy is relative to hcp Sc (ferromagnetic in r²SCAN, unlike the real metal; the moments lower it by about 40 meV per atom), hcp Hf and N₂ molecules.", "Our list of phases has no other structure of this formula, so none was compared."], "structure": {"cell": {"a": 10.629, "b": 3.216, "c": 7.821, "beta": 120.38}, "sites": [["Sc", "2a", 0, 0, 0], ["Sc", "4i", 0.2045, 0, 0.8069], ["Hf", "4i", 0.3953, 0, 0.6099], ["N", "4i", 0.1993, 0, 0.3011], ["N", "4i", 0.4023, 0, 0.1045]], "relaxed_in": "r²SCAN", "before_relaxation": {"source": "a calculated one from the Alexandria database", "space_group": "C2/m", "cell": {"a": 10.661, "b": 3.23, "c": 7.854, "beta": 120.31}, "sites": [["Sc", "2a", 0, 0, 0], ["Sc", "4i", 0.2047, 0, 0.8079], ["Hf", "4i", 0.3955, 0, 0.6108], ["N", "4i", 0.1996, 0, 0.3026], ["N", "4i", 0.4021, 0, 0.105]]}}, "values": {"formation_energy_eV_per_atom": -1.868, "energy_above_hull_meV_per_atom": 76, "cohesive_energy_eV_per_atom": 6.75, "band_gap_eV": 0.0, "states_at_fermi_level_per_eV_per_atom": 0.31, "unenhanced_sommerfeld_coefficient_mJ_per_K2_per_mol_of_atoms": 0.73, "density_g_per_cm3": 7.89, "volume_Å3_per_atom": 12.81, "magnetic_order": "none", "formation_energy_with_spin_orbit_eV_per_atom": -1.869, "band_gap_with_spin_orbit_eV": 0.0, "states_at_fermi_level_with_spin_orbit_per_eV_per_atom": 0.31, "dimensions_of_bonding": 3, "is_polar": false, "nearest_neighbours_Å": {"Hf–N": 2.18, "Sc–N": 2.21}, "neighbours": {"Sc1": "6 N (2 at 2.23 and 4 at 2.28 Å), 4 Hf at 3.11 Å and 8 Sc (4 at 3.15, 2 at 3.21 and 2 at 3.22 Å) [ScN₆ octahedron]", "Sc2": "5 N (1 at 2.21, 2 at 2.27 and 2 at 2.28 Å), 5 Hf (1 at 3.11, 2 at 3.26 and 2 at 3.29 Å) and 7 Sc at 3.11 to 3.22 Å", "Hf": "4 N (1 at 2.18, 2 at 2.19 and 1 at 2.25 Å), 7 Sc (3 at 3.11, 2 at 3.26 and 2 at 3.29 Å) and 5 Hf (2 at 3.12, 2 at 3.22 and 1 at 3.43 Å)", "N1": "3 Hf (2 at 2.19 and 1 at 2.25 Å) and 3 Sc (1 at 2.23 and 2 at 2.28 Å)", "N2": "1 Hf at 2.18 Å and 5 Sc (1 at 2.21, 2 at 2.27 and 2 at 2.28 Å)"}, "lowest_mixture_of_other_formulas": [{"formula": "Sc5HfN6", "space_group": "C2/m", "share_of_atoms": 0.8, "formation_energy_eV_per_atom": -2.196, "structure_is_from": "Alexandria"}, {"formula": "Hf3N", "space_group": "P6_322", "share_of_atoms": 0.148, "formation_energy_eV_per_atom": -1.051, "structure_is_from": "Alexandria"}, {"formula": "Hf6N", "space_group": "P-31c", "share_of_atoms": 0.052, "formation_energy_eV_per_atom": -0.611, "structure_is_from": "OQMD"}], "energy_above_that_mixture_meV_per_atom": 76}, "notes_on_the_results": {"notes": ["No lower state came from starting with parallel or opposed spins."]}, "run_times": {"relaxation_and_ground_state": ["The learned potential PET-MAD, first guess at the structure, which DFT may not use (9 atoms): 13 s on 4 vCPUs (AMD EPYC).", "r²SCAN single point, 5 runs (9 atoms): from 11 s (300 k-points, light settings) to 16 s (108 k-points, spin-polarised) on 4 vCPUs (AMD EPYC), summing to 65 s.", "r²SCAN single point, 9 runs: from 9 s (9 atoms, 288 k-points, spin-polarised, light settings) to 25 s (18 atoms, 200 k-points, spin-polarised, light settings) on 16 vCPUs (AMD EPYC), summing to 2.1 min.", "r²SCAN relaxation (9 atoms, 400 k-points, 5 steps): 14 s on 16 vCPUs (AMD EPYC).", "r²SCAN single point with band energies (9 atoms, 400 k-points, bands at 482 k-points): 13 s on 16 vCPUs (AMD EPYC).", "r²SCAN single point with density of states (9 atoms, 180 k-points, 1,440-point k-mesh for the density of states): 10 s on 16 vCPUs (AMD EPYC).", "r²SCAN+SOC single point with density of states (9 atoms, 180 k-points, 1,440-point k-mesh for the density of states): 31 s on 16 vCPUs (AMD EPYC).", "Together these used 57 vCPU-minutes."]}}